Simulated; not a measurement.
{"formula": "AgPbAsS3", "space_group": "P2_1/c", "property": "band gap under pressure", "method": {"name": "r²SCAN, from cells of slightly less and more volume with the shape and atoms relaxed, at 0 K", "program": "dft", "known_error": "In our tests of r²SCAN on nine mostly stiff crystals without moments, the gap's dE/d ln V was on average 1.0 eV from the measured one and its dE/dP 7 meV per GPa, though a soft crystal's error per GPa can be many times that."}, "notes": ["The slopes leave out spin–orbit coupling, which can change them.", "The remaining notes are on the crystal's structure and ground state.", "r²SCAN puts Cu's and Ag's filled d levels too high, so such a compound's gap is typically 0.6 to 1.1 eV too narrow, and can close.", "With spin–orbit coupling a gap in r²SCAN is usually too narrow, so it needn't be nearer the real one than the gap without."], "caution": "Some of these results are doubtful; see the notes after them.", "structure": {"cell": {"a": 6.045, "b": 12.667, "c": 7.417, "beta": 90.12}, "sites": [["Ag", "4e", 0.1931, 0.2367, 0.3909], ["Pb", "4e", 0.2581, 0.5877, 0.3393], ["As", "4e", 0.2729, 0.5937, 0.8488], ["S", "4e", 0.0958, 0.1277, 0.6556], ["S", "4e", 0.2794, 0.0497, 0.1636], ["S", "4e", 0.381, 0.7159, 0.6434]], "relaxed_in": "r²SCAN", "starting_structure": "a measured one from the Crystallography Open Database"}, "values": {"gap_slope_with_pressure_meV_per_GPa": 12.4, "gap_slope_with_log_volume_eV": -0.38, "least_direct_gap_slope_with_log_volume_eV": -0.49, "hydrostatic_bulk_modulus_GPa": 30.8}, "ground_state": {"method": "r²SCAN", "program": "dft", "energy_above_hull_meV_per_atom": 0, "band_gap_eV": 1.58, "band_gap_with_spin_orbit_eV": 1.38, "magnetic_order": "none"}, "notes_on_the_results": {"notes": ["With 2% less and more volume (steps of 0.02 in ln V), and the shape and atoms relaxed, the pressure changes by +0.66 and −0.57 GPa, which is a bulk modulus of 30.8 GPa. Each 1% of volume changes a by 0.29%, b by 0.18% and c by 0.53%, and the angles too.", "The r²SCAN gap changes by +8 meV when squeezed and by −8 meV when stretched, so dE/d ln V is −0.38 eV and dE/dP is 12.4 meV per GPa.", "The least direct gap changes by +11 meV when squeezed and by −9 meV when stretched, so its dE/d ln V is −0.49 eV and its dE/dP is 16.0 meV per GPa.", "A slope of under 1 eV in the volume is within the method's error, so even its sign is unsure.", "The remaining notes are on the crystal's structure and ground state.", "The ground state's band edges weren't searched for again with spin–orbit coupling, so its gap with that may be too wide."]}, "run_times": {"this_property": ["r²SCAN relaxation in a fixed cell, 9 runs (24 atoms, 72 k-points): from 35 s (4 steps) to 63 s (8 steps) on 16 vCPUs (AMD EPYC), summing to 7.5 min.", "r²SCAN single point with band energies, 3 runs (24 atoms, 18 k-points): from 19 s (bands at 43 k-points) to 49 s (bands at 44 k-points) on 16 vCPUs, summing to 89 s.", "Together these used 2.4 vCPU-hours."]}}